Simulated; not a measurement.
{"formula": "La2Ti2SiO9", "space_group": "C2/m", "property": "Seebeck coefficient against doping and temperature", "of": {"carriers": "holes"}, "method": {"name": "Boltzmann equation at a constant relaxation time, on r²SCAN's bands with spin–orbit coupling", "program": "The DFT code and BoltzTraP2 26.3.1", "known_error": "In our only tests with gaps over 1 eV in r²SCAN, on three oxides and TiCoSb, whose gaps reach 2.2 eV, it fell short of all 14 measured coefficients, typically by a third."}, "notes": ["BoltzTraP2 interpolated the bands from 129 k-points that symmetry leaves distinct, and misses further points near the edges by about 2 meV.", "Each mass is that of one parabolic band with as many holes and the same conductivity or Seebeck coefficient.", "While one sign of carrier conducts, the coefficient depends on how the relaxation time changes with energy, and not on its length. The second set of values has scattering in proportion to the density of states, which in doped crystals missed measurements by more, nearly always falling short, and sometimes had the wrong sign.", "Doping only moves the Fermi level in the static crystal's bands, which is crude at 10²¹ per cm³. Phonon drag and polarons are left out, and whether the crystal can be so doped or so heated isn't calculated.", "The remaining notes are on the crystal's structure and ground state.", "In a wide-gap oxide of Ti, V, Nb, Ta, Mo or W, the gap in r²SCAN is typically 0 to 15% below the measured edge of absorption, by our tests."], "caution": "Some of these results are doubtful; see the notes after them.", "structure": {"cell": {"a": 17.025, "b": 5.744, "c": 7.66, "beta": 111.09}, "sites": [["La", "4i", 0.1057, 0, 0.6947], ["La", "4i", 0.2114, 0, 0.3042], ["Ti", "4g", 0, 0.2412, 0], ["Ti", "4i", 0.4187, 0, 0.5523], ["Si", "4i", 0.3382, 0, 0.0208], ["O", "4h", 0, 0.2783, 0.5], ["O", "4i", 0.0242, 0, 0.1779], ["O", "4i", 0.2451, 0, 0.8695], ["O", "4i", 0.3463, 0, 0.2368], ["O", "4i", 0.4726, 0, 0.814], ["O", "8j", 0.1169, 0.2576, 0.0126], ["O", "8j", 0.1605, 0.2604, 0.4819]], "relaxed_in": "r²SCAN", "starting_structure": "a measured one from the Crystallography Open Database"}, "values": {"net_doping_per_cm3": [1e+18, 1e+19, 1e+20, 1e+21], "seebeck_coefficient_microvolt_per_K": {"300 K": [693, 495, 297, 110], "600 K": [771, 573, 375, 183], "900 K": [824, 626, 428, 233]}, "seebeck_coefficient_with_scattering_by_density_of_states_microvolt_per_K": {"300 K": [655, 457, 260, 68], "600 K": [725, 526, 328, 132], "900 K": [774, 576, 378, 181]}, "seebeck_coefficient_by_axis_microvolt_per_K": {"best conducting": {"300 K": [688, 489, 291, 96], "600 K": [753, 554, 356, 160], "900 K": [801, 603, 405, 209]}, "second": {"300 K": [688, 490, 293, 120], "600 K": [792, 594, 396, 210], "900 K": [852, 654, 456, 263]}, "third": {"300 K": [866, 668, 472, 252], "600 K": [868, 670, 470, 263], "900 K": [886, 688, 489, 288]}}, "conductivity_over_relaxation_time_1e18_per_ohm_m_s": {"300 K": [0.0067, 0.067, 0.66, 5.4], "600 K": [0.0041, 0.041, 0.4, 3.5], "900 K": [0.0027, 0.027, 0.26, 2.4]}, "conductivity_over_relaxation_time_by_axis_1e18_per_ohm_m_s": {"best conducting": {"300 K": [0.016, 0.15, 1.5, 12], "600 K": [0.0086, 0.086, 0.84, 7.0], "900 K": [0.0051, 0.051, 0.5, 4.4]}, "second": {"300 K": [0.0039, 0.039, 0.38, 3.0], "600 K": [0.0026, 0.026, 0.25, 2.3], "900 K": [0.0019, 0.019, 0.19, 1.8]}, "third": {"300 K": [0.00059, 0.0059, 0.062, 1.0], "600 K": [0.0011, 0.011, 0.11, 1.2], "900 K": [0.001, 0.01, 0.1, 1.0]}}, "fermi_level_below_the_valence_band_top_eV": {"300 K": [-0.15, -0.09, -0.03, 0.05], "600 K": [-0.37, -0.25, -0.13, 0.0], "900 K": [-0.61, -0.43, -0.25, -0.06]}, "conductivity_mass_in_electron_masses": {"300 K": [4.2, 4.2, 4.3, 5.2], "600 K": [6.9, 6.9, 7.0, 8.1], "900 K": [11, 11, 11, 12]}, "seebeck_mass_in_electron_masses": {"300 K": [4.7, 4.7, 4.6, 4.0], "600 K": [4.3, 4.3, 4.3, 4.1], "900 K": [4.3, 4.3, 4.3, 4.3]}, "highest_power_factor_over_relaxation_time_1e10_W_per_m_K2_s": {"300 K": 8.0, "600 K": 12, "900 K": 13}, "doping_at_that_power_factor_per_cm3": {"300 K": 4e+20, "600 K": 1e+21, "900 K": 1e+21}, "seebeck_coefficient_at_that_power_factor_microvolt_per_K": {"300 K": 181, "600 K": 186, "900 K": 233}, "gap_of_these_bands_eV": 3.09}, "ground_state": {"method": "r²SCAN", "program": "dft", "energy_above_hull_meV_per_atom": 0, "magnetic_order": "none"}, "notes_on_the_results": {"notes": ["The bands have a gap of 3.09 eV, against a gap of 3.10 eV without spin–orbit coupling. r²SCAN puts empty f bands too low and filled ones too high, so these results would be unreliable if the narrow f bands of La lay near a band edge, which this calculation doesn't tell.", "Within 0.3 eV of their top, the valence bands have maxima at the zone-boundary point k = (1, 0, 0) (one valley), at the zone-boundary point k = (0, 0, 0.5) (one valley, 0.09 eV lower), at a point near k = (0.36, 0, 0) (2 valleys, 0.12 eV lower), at a point near k = (0.33, 0, −0.27) (2 valleys, 0.18 eV lower) and further off at other points. Here k is in the reciprocal axes of the conventional cell. Valleys with a barrier of under 15 meV between them count as one.", "The values without an axis are for grains of all orientations side by side. In so low a symmetry the axes are the conductivity's principal ones, which are found anew at each doping and temperature. It can conduct under 5% as well along the third as it does at best, so the coefficient there is of little use.", "The highest power factor is sought among the dopings of 10¹⁷ to 10²¹ per cm³ that give the coefficient the carriers' own sign, and leave the Fermi level within 0.5 eV of the gap. At 900 K it is still rising at one of those limits."]}, "run_times": {"this_property": ["r²SCAN+SOC single point with band energies, 2 runs (28 atoms, 36 k-points): 42 s (bands at 36 k-points) and 79 s (bands at 125 k-points) on 16 vCPUs (AMD EPYC).", "BoltzTraP2, band interpolation and Boltzmann transport (28 atoms, 24 bands, 129 irreducible k-points): 5 s on 4 vCPUs (Intel Xeon).", "BoltzTraP2, band interpolation and search for valleys (28 atoms, 24 bands, 129 irreducible k-points): 2 s on 4 vCPUs (Intel Xeon).", "Together these used 33 vCPU-minutes."]}}